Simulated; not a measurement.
{"fragment": "CCCHCCF2", "formula": "C5HF2", "face": "θ-CuAl₂(101)", "about": "Part of a network of reactions for the thermal atomic layer deposition of CuAl2 on itself. The slab was cut from the crystal at rev-vdW-DF2's lattice (a = 6.044, c = 4.870 Å), and is 6.3 Å thick, with its lowest 42% of atoms held and Al and Cu outermost. In rev-vdW-DF2 its surface energy is 20% above that of the lowest face that was tried, (001), at chemical potentials midway between those of the film's equilibria with its two neighbouring solids. In rev-vdW-DF2's tests of this slab with Cl, CO and an adatom, a finer k-mesh than the energies' moved an energy of adsorption by up to 0.03 eV (2.5%), a wider cell (where the site was the same) by 0.01 eV (1.1%), and more held layers by 0.11 eV (10.4%), where the percentages are of those energies' mean size. By rev-vdW-DF2's static energies this ending would take up more Al even at the film's Al-poor limit, so a lone fragment here binds to a face that would probably be partly covered. The film is taken to be this form of the crystal, though it may grow in another, or be amorphous.", "method": "Plane-wave PAW DFT. rev-vdW-DF2 made the structures and vibrations, from starts that learned potentials proposed, and r²SCAN+rVV10, optB88-vdW and RPBE are single points on those structures. optB88-vdW is close kin to rev-vdW-DF2, so their agreement shows little, and RPBE has no dispersion, so it binds large fragments too weakly. A star marks what is adsorbed. Each fragment is alone in its cell on a clean face, where a film that grows is crowded and rough. Energies are electronic, with no zero-point energy unless they say so. The slab is Al48Cu24, with its lowest 30 atoms held, in a cell of 1.41 nm² by 22.5 Å, with a dipole correction. Its k-mesh is 2×2 shifted for structures and 3×3 shifted for energies, which are extrapolated from a Gaussian smearing of 0.2 eV. Each energy had a search for lower electronic states. rev-vdW-DF2's also tested for a magnet, and the other methods have spin only where it found one. Free molecules and solids were relaxed in rev-vdW-DF2 too, in cells and meshes of their own, and each method has one cutoff for them and the slab. Atoms count as bonded within 1.22 times the sum of their covalent radii plus 0.1 Å, and hollows of different stacking aren't told apart. Wavenumbers are with the slab held still, so by the reduced mass the stretch of a bond to one of its atoms is too low, by up to about half where that atom is much the lighter.", "search": "The learned potential PET-MAD relaxed 112 starts, which were made by docking it at random sites. It then tried 96 changes to the lowest. Another learned potential relaxed 144 more starts. DFT relaxed 5 of the proposed structures.", "known_errors": ["Against 9 binding energies of H, O and small molecules on Ru, Rh and Ir, derived from measurements, the mean absolute error was 0.33 eV (29% of the mean size) in rev-vdW-DF2, 0.49 (43%) in r²SCAN+rVV10, 0.33 (29%) in optB88-vdW and 0.29 (25%) in RPBE. In rev-vdW-DF2, all of them were too strong. RPBE's error is mostly that of NH₃ and two alkanes, which it binds too weakly or not at all. In rev-vdW-DF2, 7 differences between them of over 0.2 eV (0.61 on average) were 25% off, and 100% had the right sign. So rev-vdW-DF2 missed our pass mark (0.2 eV and 25%, with differences under 50% off and 85% right in sign). Trends between faces are barely tested. No measured case had a halogen, a precursor or a large ligand, or was on Mo or a compound.", "A random 75 early fragments were searched again, about three times as hard and from another seed. In rev-vdW-DF2 that found a state over 0.1 eV lower (3% of a mean formation energy) in 6 of them, by at most 0.8 eV. The larger ones among them had had about 50 to 65 starts on PET-MAD, where later ones have 112."], "first_starts_that_became_something_else_on_PET-MAD": {"CCCHCCF* + F*": 28, "CCCHCC* + 2 F*": 9}, "formation_energy_eV": {"reaction": "5 CH4(g) + 2 HF(g) → CCCHCCF2* + 10.5 H2(g)", "rev-vdW-DF2": 8.56, "r²SCAN+rVV10": 9.4, "optB88-vdW": 8.34, "RPBE": 10.27, "range": "1.93 eV, 21% of their mean size (1.06 eV without RPBE)", "signs": "agree"}, "in_rev-vdW-DF2": {"bonded": "C to 4 Al; C to 1 Al and 1 Cu; C to 1 Al", "bonds_to_the_slab_Å": {"C1–Al(s)": [1.97, 2.01, 2.05, 2.26], "C2–Al(s)": [2.04], "C2–Cu(s)": [2.2], "C5–Al(s)": [2.01]}, "own_bonds_Å": {"C1–C2": 1.47, "C2–C3": 1.39, "C3–H4": 1.09, "C3–C5": 1.46, "C5–C6": 1.34, "C6–F7": 1.33, "C6–F8": 1.33}, "bader_charge_e": -3.32, "bader_charges_e": {"C1": -1.98, "C2": -0.66, "C3": -0.02, "H4": 0.04, "C5": -0.48, "C6": 1.06, "F7": -0.65, "F8": -0.63}, "work_function_eV": {"clean": 4.6, "with_it": 4.62}, "d_band_centre_of_the_bonded_atoms_when_clean_eV": -3.3, "largest_move_of_a_slab_atom_Å": 0.59, "poses_and_their_eV_above_it_on_the_structures_mesh": [["C to 4 Al; C to 1 Al and 1 Cu; C to 1 Al", 0.0], ["C to 4 Al; C to 2 Al and 1 Cu; C to 1 Al (×2)", 0.0], ["C to 2 Al and 1 Cu; C to 1 Cu; C to 1 Al", 0.28], ["C to 2 Al and 1 Cu; C to 1 Al and 1 Cu", 0.44]], "structure_Å": "C1 0.00 0.00 -0.16; C2 1.05 -0.16 0.85; C3 0.95 -1.15 1.81; H4 1.73 -1.27 2.58; C5 -0.18 -2.06 1.74; C6 -0.44 -2.95 2.71; F7 -1.44 -3.83 2.69; F8 0.24 -3.10 3.85; Al(s) 0.85 -0.33 -1.95; Al(s) -1.36 1.40 -0.39; Al(s) -1.15 -1.69 0.02; Al(s) 1.50 1.68 0.08; Cu(s) 2.96 -0.45 -0.20"}, "run_times": ["a search for a fragment's poses with the learned potential PET-MAD (80 atoms): 754 s on 16 vCPUs (AMD EPYC).", "relaxations with a learned potential, and not DFT (80 atoms): 27 s on one shared H100.", "rev-vdW-DF2 relaxation of a slab, 6 runs (72 to 80 atoms): 53 to 239 s each on 16 vCPUs (AMD EPYC, Intel Xeon).", "rev-vdW-DF2 single point on a slab, with a search for lower electronic states, 4 runs (72 to 80 atoms): 18 to 415 s each on 16 vCPUs (AMD EPYC, Intel Xeon).", "r²SCAN+rVV10 single point on a slab, with a search for lower electronic states, 2 runs (72 to 80 atoms): 152 to 666 s each on 16 vCPUs (Intel Xeon).", "optB88-vdW single point on a slab, with a search for lower electronic states, 2 runs (72 to 80 atoms): 28 to 89 s each on 16 vCPUs (AMD EPYC, Intel Xeon).", "RPBE single point on a slab, with a search for lower electronic states, 2 runs (72 to 80 atoms): 21 to 56 s each on 16 vCPUs (AMD EPYC, Intel Xeon).", "rev-vdW-DF2 force constants of an adsorbate by finite differences in the DFT code, 2 runs (80 atoms): 478 to 620 s each on 16 vCPUs (Intel Xeon)."]}